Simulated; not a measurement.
{"formula": "C8H20BNaO4", "space_group": "P2_12_12", "property": "effective masses", "method": {"name": "r²SCAN+rVV10 without spin–orbit coupling or phonons, as the bare bands' conductivity masses, averaged over each edge's carriers at 300 K", "program": "The DFT code and BoltzTraP2 26.3.1", "known_error": "We have no test on bands as narrow as its holes', whose masses depend strongly on the functional, and whose real carriers often hop as small polarons, while in our tests the electrons' masses of 12 semiconductors were 8% off HSE06's."}, "notes": ["A carrier's mass is the harmonic mean over directions.", "The distance to the next band is the least at one k-point, among the states within 0.1 eV of the edge.", "A density-of-states mass gives the effective density of states at 300 K, and can lie under the conductivity mass where a band isn't parabolic.", "Values are capped at 50 mₑ. A heavier mass is only rough, and the interpolation's noise can make it far too light.", "Coordinates of k are in the reciprocal axes of the conventional cell.", "The remaining notes are on the crystal's structure and ground state.", "The gap in r²SCAN+rVV10 is typically 20 to 30% too narrow, by our tests."], "values": {"electron_mass_mₑ": 1.6, "electron_masses_by_direction_mₑ": {"along b": 1.1, "along a": 1.2, "along c": 5.2}, "electron_density_of_states_mass_mₑ": 2.1, "effective_density_of_conduction_states_at_300_K_per_cm3": 7.4e+19, "conduction_bottom_at": "Γ", "distance_to_the_next_conduction_band_eV": 0.14, "hole_mass_mₑ": 24, "hole_masses_by_direction_mₑ": {"along a": 12, "along c": 37, "along b": "over 50"}, "hole_density_of_states_mass_mₑ": 16, "effective_density_of_valence_states_at_300_K_per_cm3": 1.6e+21, "valence_top_at": "zone-boundary point k = (0.5, 0.5, 0)", "distance_to_the_next_valence_band_eV": 0.0}, "structure": {"cell": {"a": 7.314, "b": 14.923, "c": 5.731}, "sites": [["Na", "2a", 0, 0, 0.2377], ["H", "4c", 0.0425, 0.3021, 0.0833], ["H", "4c", 0.0773, 0.1865, 0.7308], ["H", "4c", 0.1181, 0.3743, 0.8584], ["H", "4c", 0.0826, 0.6292, 0.5438], ["H", "4c", 0.1166, 0.4533, 0.2463], ["H", "4c", 0.1252, 0.7376, 0.43], ["H", "4c", 0.2378, 0.1953, 0.341], ["H", "4c", 0.2301, 0.8724, 0.6429], ["H", "4c", 0.2683, 0.2927, 0.9747], ["H", "4c", 0.2537, 0.1163, 0.8349], ["B", "2a", 0, 0, 0.7371], ["C", "4c", 0.1596, 0.34, 0.0184], ["C", "4c", 0.1795, 0.1367, 0.6765], ["C", "4c", 0.1899, 0.6772, 0.4989], ["C", "4c", 0.227, 0.4069, 0.1969], ["O", "4c", 0.0923, 0.0617, 0.5759], ["O", "4c", 0.1251, 0.9549, 0.8992]], "relaxed_in": "r²SCAN+rVV10", "starting_structure": "a measured one from the Crystallography Open Database"}, "ground_state": {"method": "r²SCAN+rVV10", "program": "dft", "energy_above_hull_meV_per_atom": 108, "magnetic_order": "none"}, "notes_on_the_results": {"notes": ["Holes, whose edge lies at the zone-boundary point k = (0.5, 0.5, 0): 12.4 mₑ along a, 36.7 along c and 54 along b, with a harmonic mean of 23.7. Their density-of-states mass, with all bands and valleys, is 16.2 mₑ. Two bands meet at the edge.", "The remaining notes are on the crystal's structure and ground state.", "Its volume ends 7% smaller than in the measured structure from which it began. The calculation leaves out thermal and zero-point expansion."]}, "run_times": {"this_property": ["r²SCAN+rVV10 single point with band energies, 7 runs (68 atoms, 18 k-points): from 12 s (bands at 2 k-points) to 2.3 min (bands at 320 k-points) on 16 vCPUs (AMD EPYC), summing to 8.4 min.", "BoltzTraP2, band interpolation and Boltzmann transport (68 atoms, 10 bands, 532 irreducible k-points): 12 s on 4 vCPUs (AMD EPYC).", "Together these used 2.3 vCPU-hours."]}}